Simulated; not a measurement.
{"formula": "TlHg2InBr4", "space_group": "P1", "property": "effective masses", "method": {"name": "r²SCAN+rVV10 without spin–orbit coupling or phonons, as the bare bands' conductivity masses, averaged over each edge's carriers at 300 K", "program": "The DFT code and BoltzTraP2 26.3.1", "known_error": "In our tests against HSE06 with spin–orbit coupling, r²SCAN's mean masses were 8% off for the electrons of 12 semiconductors and 13% off for the holes of nine, which were mostly too light."}, "notes": ["A carrier's mass is the harmonic mean over directions.", "The distance to the next band is the least at one k-point, among the states within 0.1 eV of the edge.", "Spin–orbit coupling on its heavy atoms can change the masses markedly.", "Coordinates of k are in the reciprocal axes of the conventional cell.", "The remaining notes are on the crystal's structure and ground state.", "Without spin–orbit coupling, the gap in r²SCAN+rVV10 of a halide of Tl or Pb is typically about 10% too narrow.", "With spin–orbit coupling a gap in r²SCAN+rVV10 is usually too narrow, so it needn't be nearer the real one than the gap without."], "caution": "The crystal's structure or ground state is in some doubt; see the notes after the results.", "values": {"electron_mass_mₑ": 0.66, "electron_masses_by_direction_mₑ": {"at 8° from [1−10]": 0.35, "at 6° from [111]": 0.85, "at 5° from [11−1]": 1.9}, "electron_mass_within_layers_mₑ": 0.55, "electron_density_of_states_mass_mₑ": 1.3, "effective_density_of_conduction_states_at_300_K_per_cm3": 3.8e+19, "conduction_bottom_at": "near k = (0.11, 0.17, 0.33)", "distance_to_the_next_conduction_band_eV": 0.24, "hole_mass_mₑ": 0.88, "hole_masses_by_direction_mₑ": {"at 6° from the normal to the bc plane": 0.43, "at 19° from [01−1]": 1.3, "at 22° from [011]": 3.3}, "hole_mass_within_layers_mₑ": 0.74, "hole_density_of_states_mass_mₑ": 1.3, "effective_density_of_valence_states_at_300_K_per_cm3": 3.5e+19, "valence_top_at": "zone-boundary point k = (0, 0.5, −0.5)", "distance_to_the_next_valence_band_eV": 1.09}, "structure": {"cell": {"a": 6.764, "b": 6.447, "c": 6.77, "alpha": 88.84, "beta": 98.7, "gamma": 113.58}, "sites": [["Tl", "1a", 0, 0, 0], ["Hg", "1a", 0.1728, 0.5286, 0.1751], ["Hg", "1a", 0.6833, 0.6655, 0.2776], ["In", "1a", 0.5467, 0.2675, 0.7203], ["Br", "1a", -0.1021, 0.3094, 0.6131], ["Br", "1a", 0.2079, -0.0149, 0.5125], ["Br", "1a", 0.55, 0.1221, 1.0733], ["Br", "1a", 0.5162, 0.6438, 0.7375]], "relaxed_in": "r²SCAN+rVV10", "starting_structure": "a calculated one from the Alexandria database"}, "ground_state": {"method": "r²SCAN+rVV10", "program": "dft", "energy_above_hull_meV_per_atom": 96, "magnetic_order": "none"}, "notes_on_the_results": {"notes": ["The remaining notes are on the crystal's structure and ground state.", "The crystal's relaxation moved far from the starting structure.", "Started from a learned potential's guess instead, DFT relaxes the crystal into another form, with space group P1 and 33.35 Å³ per atom, which is 4 meV per atom lower."]}, "run_times": {"this_property": ["r²SCAN+rVV10 single point with band energies, 5 runs (8 atoms, 48 k-points): from 14 s (bands at 110 k-points) to 24 s (bands at 320 k-points) on 16 vCPUs (Intel Xeon), summing to 94 s.", "r²SCAN+rVV10 single point with band energies (8 atoms, 48 k-points, bands at 1 k-point): 16 s on 4 vCPUs (Intel Xeon).", "BoltzTraP2, band interpolation and Boltzmann transport (8 atoms, 3 bands, 623 irreducible k-points): 6 s on 4 vCPUs (AMD EPYC).", "Together these used 27 vCPU-minutes."]}}